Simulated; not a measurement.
{"material": "amorphous Hf₀.₈Ca₀.₂O₁.₈ on 4H-SiC", "family": "amorphous insulators on GaN and silicon carbide", "design": {"channel": "4H-SiC", "host": "Hf", "guest": "Ca", "share": 0.2, "nitrogen": 0}, "what": "one periodic stack of amorphous Hf₀.₈Ca₀.₂O₁.₈ and 4H-SiC(0001), with two interfaces", "formula": "Ca7Hf28C120H24O75Si120", "method": "Quenched from the melt with the learned potential PET-MAD, and partly relaxed in r²SCAN with the channel's inner planes held. The barriers use this stack's line-up, HSE06 edges for the channel, and dielectric-dependent PBE0 edges for the vibrating glass. The channel is two mirrored halves, whose backs are capped with hydrogen and face each other across a gap.", "check_against_measurements": {"summary": "Barriers for holes were compared with 18 photoemission values from three groups, mostly of simple oxides on GaN. A change of insulator within one group's values was 0.63 eV off, against 1.03 eV for predicting no change, but among the metal oxides alone it was hardly better than predicting no change. Barriers for electrons failed the same check (1.6 eV off, no better than no change), and oxynitrides, the interface's own dipole and the other properties are unchecked.", "properties": {"barrier for holes": {"bar": "missed, with an error in a change of 0.63 eV, where 0.5 was allowed and predicting no change gives 1.03", "least_change_taken_as_resolved": "0.65 eV"}}, "failed": {"barrier for electrons": "an error in a change of 1.63 eV, against a bar of 0.50 and 1.60 for predicting no change"}}, "known_limit": "Against 12 measured cases on GaN and SiC, ten of this method's conduction edges were within about 0.8 eV, as often high as low. MgO's was about 3 eV too low, and that of an oxide of Al and Ti 1.5 eV too high. So a change in the barrier for electrons between insulators was no better than predicting none.", "caveats": ["By our own rule, a cell is partly crystallised if its cations' strongest Bragg peak is over half a perfect crystal's. Glassy ones have 0.15 to 0.4 of it, and some lie between.", "The hybrid's gaps of these glasses can miss those of real films by about 2 eV either way. Silica's is 9.9 eV against a measured 8.9 (Afanas'ev and Stesmans, 2000), and MgO's barriers on GaN are 2.3 eV for holes and 0.1 for electrons, against a measured 1.2 and 2.8 (Supardan and colleagues, 2019)."], "against_photoemission": "This very pair wasn't compared. In the check's HfO₂ on 4H-SiC, the insulator's conduction edge over the channel's valence edge is 0.23 eV above one group's measured value, and the barrier for holes is 0.57 eV above one group's measured value. This design may miss by another amount.", "quench_ps": 14.1, "partly_crystallised": false, "strongest_bragg_peak_of_the_cations": 0.473, "barriers_ev": {"electrons": 0.724, "holes": 2.375}, "r2scan_gap_at_one_k_point_ev": 2.928, "largest_force_left_ev_angstrom": 0.217, "structure_from_learned_potential": {"lattice_angstrom": [[9.228, 5.328, 0.0], [-9.228, 5.328, 0.0], [0.0, 0.0, 43.971]], "sites_fractional": [["Si", 0.9984, 0.509, 0.6249], ["Si", 0.1655, 0.8371, 0.6242], ["Si", 0.9991, 0.0026, 0.6235], ["Si", 0.1687, 0.3356, 0.6245], ["Si", 0.3335, 0.6692, 0.6238], ["Si", 0.3362, 0.1686, 0.622], ["Si", 0.4972, 0.5046, 0.6213], ["Si", 0.6673, 0.8384, 0.6232], ["Si", 0.4992, 0.0004, 0.6235], ["Si", 0.6627, 0.3365, 0.6242], ["Si", 0.8313, 0.6704, 0.6229], ["Si", 0.8343, 0.1728, 0.6239], ["C", 0.167, 0.6709, 0.6098], ["C", 0.3333, 0.0003, 0.6089], ["C", 0.1672, 0.1677, 0.6094], ["C", 0.3308, 0.5026, 0.6085], ["C", 0.5002, 0.8356, 0.6092], ["C", 0.4999, 0.3373, 0.6083], ["C", 0.6669, 0.6719, 0.6086], ["C", 0.8337, 0.0049, 0.6092], ["C", 0.6657, 0.1705, 0.6102], ["C", 0.8298, 0.5021, 0.6096], ["C", 0.9986, 0.8356, 0.6092], ["C", 0.001, 0.3397, 0.6106], ["Si", 0.1667, 0.6673, 0.5665], ["Si", 0.333, 0.9994, 0.566], ["Si", 0.1665, 0.1668, 0.5662], ["Si", 0.3323, 0.5003, 0.5659], ["Si", 0.4999, 0.8336, 0.5661], ["Si", 0.5002, 0.3339, 0.5657], ["Si", 0.667, 0.6679, 0.5658], ["Si", 0.8334, 0.0009, 0.5661], ["Si", 0.6666, 0.1676, 0.5665], ["Si", 0.8326, 0.5, 0.5663], ["Si", 0.9998, 0.8337, 0.5661], ["Si", 0.0003, 0.3348, 0.5669], ["C", 0.1667, 0.5, 0.5518], ["C", 0.3333, 0.8333, 0.5518], ["C", 0.1667, 1.0, 0.5518], ["C", 0.3333, 0.3333, 0.5518], ["C", 0.5, 0.6667, 0.5518], ["C", 0.5, 0.1667, 0.5518], ["C", 0.6667, 0.5, 0.5518], ["C", 0.8333, 0.8333, 0.5518], ["C", 0.6667, 1.0, 0.5518], ["C", 0.8333, 0.3333, 0.5518], ["C", 0.0, 0.6667, 0.5518], ["C", 0.0, 0.1667, 0.5518], ["Si", 0.1667, 0.5, 0.5087], ["Si", 0.3333, 0.8333, 0.5087], ["Si", 0.1667, 1.0, 0.5087], ["Si", 0.3333, 0.3333, 0.5087], ["Si", 0.5, 0.6667, 0.5087], ["Si", 0.5, 0.1667, 0.5087], ["Si", 0.6667, 0.5, 0.5087], ["Si", 0.8333, 0.8333, 0.5087], ["Si", 0.6667, 1.0, 0.5087], ["Si", 0.8333, 0.3333, 0.5087], ["Si", 0.0, 0.6667, 0.5087], ["Si", 0.0, 0.1667, 0.5087], ["C", 0.1667, 0.6667, 0.4944], ["C", 0.3333, 0.0, 0.4944], ["C", 0.1667, 0.1667, 0.4944], ["C", 0.3333, 0.5, 0.4944], ["C", 0.5, 0.8333, 0.4944], ["C", 0.5, 0.3333, 0.4944], ["C", 0.6667, 0.6667, 0.4944], ["C", 0.8333, 0.0, 0.4944], ["C", 0.6667, 0.1667, 0.4944], ["C", 0.8333, 0.5, 0.4944], ["C", 0.0, 0.8333, 0.4944], ["C", 0.0, 0.3333, 0.4944], ["Si", 0.1667, 0.6667, 0.4514], ["Si", 0.3333, 0.0, 0.4514], ["Si", 0.1667, 0.1667, 0.4514], ["Si", 0.3333, 0.5, 0.4514], ["Si", 0.5, 0.8333, 0.4514], ["Si", 0.5, 0.3333, 0.4514], ["Si", 0.6667, 0.6667, 0.4514], ["Si", 0.8333, 0.0, 0.4514], ["Si", 0.6667, 0.1667, 0.4514], ["Si", 0.8333, 0.5, 0.4514], ["Si", 0.0, 0.8333, 0.4514], ["Si", 0.0, 0.3333, 0.4514], ["C", 1.0, 0.5, 0.4373], ["C", 0.1667, 0.8333, 0.4373], ["C", 0.0, 0.0, 0.4373], ["C", 0.1667, 0.3333, 0.4373], ["C", 0.3333, 0.6667, 0.4373], ["C", 0.3333, 0.1667, 0.4373], ["C", 0.5, 0.5, 0.4373], ["C", 0.6667, 0.8333, 0.4373], ["C", 0.5, 1.0, 0.4373], ["C", 0.6667, 0.3333, 0.4373], ["C", 0.8333, 0.6667, 0.4373], ["C", 0.8333, 0.1667, 0.4373], ["Si", 1.0, 0.5, 0.3942], ["Si", 0.1667, 0.8333, 0.3942], ["Si", 0.0, 0.0, 0.3942], ["Si", 0.1667, 0.3333, 0.3942], ["Si", 0.3333, 0.6667, 0.3942], ["Si", 0.3333, 0.1667, 0.3942], ["Si", 0.5, 0.5, 0.3942], ["Si", 0.6667, 0.8333, 0.3942], ["Si", 0.5, 1.0, 0.3942], ["Si", 0.6667, 0.3333, 0.3942], ["Si", 0.8333, 0.6667, 0.3942], ["Si", 0.8333, 0.1667, 0.3942], ["C", 0.1667, 0.6667, 0.3798], ["C", 0.3333, 0.0, 0.3798], ["C", 0.1667, 0.1667, 0.3798], ["C", 0.3333, 0.5, 0.3798], ["C", 0.5, 0.8333, 0.3798], ["C", 0.5, 0.3333, 0.3798], ["C", 0.6667, 0.6667, 0.3798], ["C", 0.8333, 0.0, 0.3798], ["C", 0.6667, 0.1667, 0.3798], ["C", 0.8333, 0.5, 0.3798], ["C", 0.0, 0.8333, 0.3798], ["C", 0.0, 0.3333, 0.3798], ["H", 0.1667, 0.6667, 0.3555], ["H", 0.3333, 0.0, 0.3555], ["H", 0.1667, 0.1667, 0.3555], ["H", 0.3333, 0.5, 0.3555], ["H", 0.5, 0.8333, 0.3555], ["H", 0.5, 0.3333, 0.3555], ["H", 0.6667, 0.6667, 0.3555], ["H", 0.8333, 0.0, 0.3555], ["H", 0.6667, 0.1667, 0.3555], ["H", 0.8333, 0.5, 0.3555], ["H", 0.0, 0.8333, 0.3555], ["H", 0.0, 0.3333, 0.3555], ["Si", 0.0015, 0.4967, 0.0005], ["Si", 0.1629, 0.83, 0.9972], ["Si", 0.0009, 0.0038, 0.9989], ["Si", 0.1659, 0.3338, 0.0018], ["Si", 0.3344, 0.6685, 0.0003], ["Si", 0.3329, 0.1715, 0.001], ["Si", 0.4995, 0.5055, 0.0021], ["Si", 0.6688, 0.8352, 0.9991], ["Si", 0.5004, 0.0002, 0.999], ["Si", 0.6618, 0.3373, 0.0002], ["Si", 0.8343, 0.6649, 0.9987], ["Si", 0.8346, 0.1679, 0.9997], ["C", 0.1669, 0.6679, 0.0136], ["C", 0.3313, 0.9991, 0.0121], ["C", 0.1655, 0.1668, 0.0149], ["C", 0.3316, 0.5027, 0.0154], ["C", 0.5011, 0.8346, 0.0139], ["C", 0.4983, 0.3364, 0.0157], ["C", 0.6706, 0.6702, 0.0139], ["C", 0.8339, 0.0012, 0.0138], ["C", 0.6657, 0.1689, 0.0129], ["C", 0.8338, 0.4991, 0.0139], ["C", 0.0002, 0.8347, 0.0126], ["C", 0.9986, 0.332, 0.0152], ["Si", 0.1668, 0.6673, 0.057], ["Si", 0.3325, 0.9992, 0.0564], ["Si", 0.1661, 0.1663, 0.0575], ["Si", 0.3329, 0.5007, 0.0578], ["Si", 0.5003, 0.8336, 0.057], ["Si", 0.4998, 0.3338, 0.0579], ["Si", 0.6681, 0.6678, 0.057], ["Si", 0.8335, 0.0, 0.0569], ["Si", 0.6665, 0.167, 0.0567], ["Si", 0.8333, 0.4998, 0.057], ["Si", 0.0002, 0.8336, 0.0564], ["Si", 0.9994, 0.3329, 0.0577], ["C", 0.1667, 0.5, 0.0715], ["C", 0.3333, 0.8333, 0.0715], ["C", 0.1667, 1.0, 0.0715], ["C", 0.3333, 0.3333, 0.0715], ["C", 0.5, 0.6667, 0.0715], ["C", 0.5, 0.1667, 0.0715], ["C", 0.6667, 0.5, 0.0715], ["C", 0.8333, 0.8333, 0.0715], ["C", 0.6667, 1.0, 0.0715], ["C", 0.8333, 0.3333, 0.0715], ["C", 0.0, 0.6667, 0.0715], ["C", 0.0, 0.1667, 0.0715], ["Si", 0.1667, 0.5, 0.1145], ["Si", 0.3333, 0.8333, 0.1145], ["Si", 0.1667, 1.0, 0.1145], ["Si", 0.3333, 0.3333, 0.1145], ["Si", 0.5, 0.6667, 0.1145], ["Si", 0.5, 0.1667, 0.1145], ["Si", 0.6667, 0.5, 0.1145], ["Si", 0.8333, 0.8333, 0.1145], ["Si", 0.6667, 1.0, 0.1145], ["Si", 0.8333, 0.3333, 0.1145], ["Si", 0.0, 0.6667, 0.1145], ["Si", 0.0, 0.1667, 0.1145], ["C", 0.1667, 0.6667, 0.1289], ["C", 0.3333, 0.0, 0.1289], ["C", 0.1667, 0.1667, 0.1289], ["C", 0.3333, 0.5, 0.1289], ["C", 0.5, 0.8333, 0.1289], ["C", 0.5, 0.3333, 0.1289], ["C", 0.6667, 0.6667, 0.1289], ["C", 0.8333, 0.0, 0.1289], ["C", 0.6667, 0.1667, 0.1289], ["C", 0.8333, 0.5, 0.1289], ["C", 0.0, 0.8333, 0.1289], ["C", 0.0, 0.3333, 0.1289], ["Si", 0.1667, 0.6667, 0.1718], ["Si", 0.3333, 0.0, 0.1718], ["Si", 0.1667, 0.1667, 0.1718], ["Si", 0.3333, 0.5, 0.1718], ["Si", 0.5, 0.8333, 0.1718], ["Si", 0.5, 0.3333, 0.1718], ["Si", 0.6667, 0.6667, 0.1718], ["Si", 0.8333, 0.0, 0.1718], ["Si", 0.6667, 0.1667, 0.1718], ["Si", 0.8333, 0.5, 0.1718], ["Si", 0.0, 0.8333, 0.1718], ["Si", 0.0, 0.3333, 0.1718], ["C", 1.0, 0.5, 0.186], ["C", 0.1667, 0.8333, 0.186], ["C", 0.0, 0.0, 0.186], ["C", 0.1667, 0.3333, 0.186], ["C", 0.3333, 0.6667, 0.186], ["C", 0.3333, 0.1667, 0.186], ["C", 0.5, 0.5, 0.186], ["C", 0.6667, 0.8333, 0.186], ["C", 0.5, 1.0, 0.186], ["C", 0.6667, 0.3333, 0.186], ["C", 0.8333, 0.6667, 0.186], ["C", 0.8333, 0.1667, 0.186], ["Si", 1.0, 0.5, 0.229], ["Si", 0.1667, 0.8333, 0.229], ["Si", 0.0, 0.0, 0.229], ["Si", 0.1667, 0.3333, 0.229], ["Si", 0.3333, 0.6667, 0.229], ["Si", 0.3333, 0.1667, 0.229], ["Si", 0.5, 0.5, 0.229], ["Si", 0.6667, 0.8333, 0.229], ["Si", 0.5, 1.0, 0.229], ["Si", 0.6667, 0.3333, 0.229], ["Si", 0.8333, 0.6667, 0.229], ["Si", 0.8333, 0.1667, 0.229], ["C", 0.1667, 0.6667, 0.2434], ["C", 0.3333, 0.0, 0.2434], ["C", 0.1667, 0.1667, 0.2434], ["C", 0.3333, 0.5, 0.2434], ["C", 0.5, 0.8333, 0.2434], ["C", 0.5, 0.3333, 0.2434], ["C", 0.6667, 0.6667, 0.2434], ["C", 0.8333, 0.0, 0.2434], ["C", 0.6667, 0.1667, 0.2434], ["C", 0.8333, 0.5, 0.2434], ["C", 0.0, 0.8333, 0.2434], ["C", 0.0, 0.3333, 0.2434], ["H", 0.1667, 0.6667, 0.2677], ["H", 0.3333, 0.0, 0.2677], ["H", 0.1667, 0.1667, 0.2677], ["H", 0.3333, 0.5, 0.2677], ["H", 0.5, 0.8333, 0.2677], ["H", 0.5, 0.3333, 0.2677], ["H", 0.6667, 0.6667, 0.2677], ["H", 0.8333, 0.0, 0.2677], ["H", 0.6667, 0.1667, 0.2677], ["H", 0.8333, 0.5, 0.2677], ["H", 0.0, 0.8333, 0.2677], ["H", 0.0, 0.3333, 0.2677], ["O", 0.4568, 0.93, 0.8994], ["O", 0.4171, 0.8573, 0.7187], ["Hf", 0.3792, 0.17, 0.7614], ["O", 0.8465, 0.1974, 0.8555], ["Hf", 0.9656, 0.8851, 0.7647], ["O", 0.137, 0.5134, 0.8439], ["O", 0.6397, 0.3426, 0.9629], ["O", 0.1513, 0.8392, 0.6613], ["O", 0.6879, 0.9382, 0.7177], ["O", 0.0295, 0.2983, 0.91], ["Hf", 0.0419, 0.5704, 0.8092], ["Hf", 0.7004, 0.6289, 0.8089], ["O", 0.4197, 0.0088, 0.7724], ["O", 0.7211, 0.0192, 0.911], ["Hf", 0.0142, 0.887, 0.8626], ["O", 0.8117, 0.5361, 0.7146], ["O", 0.0235, 0.2663, 0.8038], ["Hf", 0.0511, 0.2701, 0.7581], ["O", 0.5042, 0.5165, 0.6581], ["Hf", 0.2709, 0.9373, 0.812], ["O", 0.0082, 0.0196, 0.9613], ["O", 0.9982, 0.9969, 0.8289], ["Ca", 0.2693, 0.4239, 0.8141], ["O", 0.1691, 0.9984, 0.7779], ["O", 0.9787, 0.8505, 0.7211], ["O", 0.3547, 0.1666, 0.6589], ["Hf", 0.2147, 0.4848, 0.9326], ["O", 0.6057, 0.4562, 0.8422], ["O", 0.6922, 0.9267, 0.8457], ["Hf", 0.7791, 0.3816, 0.744], ["O", 0.9283, 0.0521, 0.7689], ["Ca", 0.6708, 0.2761, 0.8136], ["Hf", 0.405, 0.209, 0.8599], ["O", 0.1108, 0.6511, 0.7188], ["Hf", 0.5421, 0.8148, 0.8128], ["O", 0.0119, 0.0071, 0.899], ["O", 0.147, 0.8127, 0.9589], ["O", 0.9598, 0.7189, 0.8961], ["Hf", 0.4792, 0.3621, 0.9373], ["O", 0.1738, 0.5092, 0.7759], ["Hf", 0.5134, 0.839, 0.9341], ["O", 0.3465, 0.6741, 0.6611], ["Hf", 0.625, 0.0351, 0.8701], ["O", 0.2412, 0.0026, 0.861], ["O", 0.995, 0.532, 0.6616], ["Hf", 0.5, 0.7575, 0.6935], ["O", 0.4307, 0.904, 0.8341], ["O", 0.4998, 0.0015, 0.6612], ["O", 0.5905, 0.3256, 0.7688], ["Ca", 0.0998, 0.4461, 0.6916], ["O", 0.3356, 0.1879, 0.9639], ["O", 0.4139, 0.6634, 0.9042], ["O", 0.3234, 0.344, 0.8572], ["Hf", 0.7752, 0.5417, 0.8742], ["Hf", 0.9288, 0.0962, 0.9279], ["Ca", 0.2737, 0.7426, 0.8713], ["O", 0.0171, 0.1686, 0.7144], ["O", 0.6838, 0.0562, 0.7921], ["Hf", 0.9834, 0.6276, 0.9346], ["O", 0.4939, 0.5127, 0.9657], ["O", 0.8345, 0.1709, 0.6616], ["O", 0.0992, 0.7637, 0.8362], ["Hf", 0.6438, 0.5164, 0.6873], ["O", 0.176, 0.3313, 0.661], ["O", 0.1622, 0.3379, 0.9651], ["Hf", 0.582, 0.992, 0.7503], ["O", 0.4704, 0.7832, 0.77], ["Hf", 0.8679, 0.0666, 0.8154], ["O", 0.4226, 0.2015, 0.9064], ["Hf", 0.8535, 0.0348, 0.6883], ["O", 0.991, 0.0027, 0.6611], ["O", 0.3276, 0.57, 0.7214], ["O", 0.7317, 0.8245, 0.7978], ["O", 0.5113, 0.5454, 0.7849], ["Ca", 0.1978, 0.1634, 0.6914], ["O", 0.61, 0.5138, 0.9026], ["O", 0.4894, 0.3657, 0.7156], ["O", 0.8462, 0.6508, 0.9617], ["Ca", 0.2045, 0.0201, 0.9293], ["O", 0.123, 0.5795, 0.9065], ["Hf", 0.0043, 0.7129, 0.692], ["O", 0.34, 0.6717, 0.9617], ["O", 0.2661, 0.3004, 0.7573], ["O", 0.6356, 0.1783, 0.7242], ["O", 0.8776, 0.4763, 0.8448], ["O", 0.3308, 0.4025, 0.9145], ["Hf", 0.9737, 0.3929, 0.8747], ["O", 0.6707, 0.8483, 0.6612], ["O", 0.5928, 0.1994, 0.8615], ["O", 0.6646, 0.8398, 0.9617], ["Hf", 0.4911, 0.1441, 0.6886], ["O", 0.4574, 0.6389, 0.8393], ["O", 0.3324, 0.0862, 0.7192], ["Hf", 0.4457, 0.4961, 0.7426], ["O", 0.8398, 0.1685, 0.9624], ["O", 0.8371, 0.4295, 0.9052], ["Ca", 0.6823, 0.2049, 0.9332], ["O", 0.5998, 0.6495, 0.7136], ["O", 0.505, 0.9933, 0.9612], ["Hf", 0.2636, 0.695, 0.7491], ["O", 0.1829, 0.7513, 0.7846], ["O", 0.0172, 0.4964, 0.9631], ["O", 0.8687, 0.4296, 0.7854], ["O", 0.9393, 0.3422, 0.7346], ["O", 0.6437, 0.3355, 0.6628], ["O", 0.8747, 0.6861, 0.7844], ["Hf", 0.4571, 0.5293, 0.878], ["O", 0.8081, 0.719, 0.8499], ["O", 0.8253, 0.6656, 0.6611], ["O", 0.3913, 0.1653, 0.8135]]}, "structure_after_r2scan": {"lattice_angstrom": [[9.228, 5.328, 0.0], [-9.228, 5.328, 0.0], [0.0, 0.0, 43.971]], "sites_fractional": [["Si", 0.0008, 0.5073, 0.6248], ["Si", 0.1669, 0.8362, 0.6243], ["Si", 0.9998, 0.0007, 0.6232], ["Si", 0.1703, 0.334, 0.6244], ["Si", 0.3354, 0.6684, 0.6244], ["Si", 0.3373, 0.168, 0.6222], ["Si", 0.4994, 0.5049, 0.6222], ["Si", 0.6677, 0.8364, 0.6232], ["Si", 0.5008, 0.0016, 0.624], ["Si", 0.6648, 0.3353, 0.6237], ["Si", 0.8341, 0.6695, 0.623], ["Si", 0.8354, 0.1718, 0.6238], ["C", 0.1691, 0.6703, 0.61], ["C", 0.3343, 0.0, 0.6091], ["C", 0.168, 0.1663, 0.6094], ["C", 0.3329, 0.502, 0.6089], ["C", 0.5011, 0.8356, 0.6097], ["C", 0.501, 0.3374, 0.6087], ["C", 0.6687, 0.6708, 0.6089], ["C", 0.8341, 0.0035, 0.6094], ["C", 0.6674, 0.1697, 0.6099], ["C", 0.8321, 0.5014, 0.6096], ["C", 0.0001, 0.8348, 0.6092], ["C", 0.0024, 0.3384, 0.6106], ["Si", 0.1673, 0.6672, 0.5667], ["Si", 0.3332, 0.9992, 0.5662], ["Si", 0.1668, 0.1664, 0.5663], ["Si", 0.3328, 0.5002, 0.5661], ["Si", 0.4999, 0.8336, 0.5664], ["Si", 0.5002, 0.3341, 0.5659], ["Si", 0.6672, 0.6676, 0.5659], ["Si", 0.8333, 0.0005, 0.5662], ["Si", 0.6668, 0.1673, 0.5664], ["Si", 0.8329, 0.4998, 0.5663], ["Si", 1.0, 0.8335, 0.5662], ["Si", 0.0006, 0.3346, 0.5668], ["C", 0.1667, 0.5, 0.5518], ["C", 0.3333, 0.8333, 0.5518], ["C", 0.1667, 1.0, 0.5518], ["C", 0.3333, 0.3333, 0.5518], ["C", 0.5, 0.6667, 0.5518], ["C", 0.5, 0.1667, 0.5518], ["C", 0.6667, 0.5, 0.5518], ["C", 0.8333, 0.8333, 0.5518], ["C", 0.6667, 1.0, 0.5518], ["C", 0.8333, 0.3333, 0.5518], ["C", 0.0, 0.6667, 0.5518], ["C", 0.0, 0.1667, 0.5518], ["Si", 0.1667, 0.5, 0.5087], ["Si", 0.3333, 0.8333, 0.5087], ["Si", 0.1667, 1.0, 0.5087], ["Si", 0.3333, 0.3333, 0.5087], ["Si", 0.5, 0.6667, 0.5087], ["Si", 0.5, 0.1667, 0.5087], ["Si", 0.6667, 0.5, 0.5087], ["Si", 0.8333, 0.8333, 0.5087], ["Si", 0.6667, 1.0, 0.5087], ["Si", 0.8333, 0.3333, 0.5087], ["Si", 0.0, 0.6667, 0.5087], ["Si", 0.0, 0.1667, 0.5087], ["C", 0.1667, 0.6667, 0.4944], ["C", 0.3333, 0.0, 0.4944], ["C", 0.1667, 0.1667, 0.4944], ["C", 0.3333, 0.5, 0.4944], ["C", 0.5, 0.8333, 0.4944], ["C", 0.5, 0.3333, 0.4944], ["C", 0.6667, 0.6667, 0.4944], ["C", 0.8333, 0.0, 0.4944], ["C", 0.6667, 0.1667, 0.4944], ["C", 0.8333, 0.5, 0.4944], ["C", 0.0, 0.8333, 0.4944], ["C", 0.0, 0.3333, 0.4944], ["Si", 0.1667, 0.6667, 0.4514], ["Si", 0.3333, 0.0, 0.4514], ["Si", 0.1667, 0.1667, 0.4514], ["Si", 0.3333, 0.5, 0.4514], ["Si", 0.5, 0.8333, 0.4514], ["Si", 0.5, 0.3333, 0.4514], ["Si", 0.6667, 0.6667, 0.4514], ["Si", 0.8333, 0.0, 0.4514], ["Si", 0.6667, 0.1667, 0.4514], ["Si", 0.8333, 0.5, 0.4514], ["Si", 0.0, 0.8333, 0.4514], ["Si", 0.0, 0.3333, 0.4514], ["C", 1.0, 0.5, 0.4373], ["C", 0.1667, 0.8333, 0.4373], ["C", 0.0, 0.0, 0.4373], ["C", 0.1667, 0.3333, 0.4373], ["C", 0.3333, 0.6667, 0.4373], ["C", 0.3333, 0.1667, 0.4373], ["C", 0.5, 0.5, 0.4373], ["C", 0.6667, 0.8333, 0.4373], ["C", 0.5, 1.0, 0.4373], ["C", 0.6667, 0.3333, 0.4373], ["C", 0.8333, 0.6667, 0.4373], ["C", 0.8333, 0.1667, 0.4373], ["Si", 1.0, 0.5, 0.3942], ["Si", 0.1667, 0.8333, 0.3942], ["Si", 0.0, 0.0, 0.3942], ["Si", 0.1667, 0.3333, 0.3942], ["Si", 0.3333, 0.6667, 0.3942], ["Si", 0.3333, 0.1667, 0.3942], ["Si", 0.5, 0.5, 0.3942], ["Si", 0.6667, 0.8333, 0.3942], ["Si", 0.5, 1.0, 0.3942], ["Si", 0.6667, 0.3333, 0.3942], ["Si", 0.8333, 0.6667, 0.3942], ["Si", 0.8333, 0.1667, 0.3942], ["C", 0.1667, 0.6667, 0.3798], ["C", 0.3333, 0.0, 0.3798], ["C", 0.1667, 0.1667, 0.3798], ["C", 0.3333, 0.5, 0.3798], ["C", 0.5, 0.8333, 0.3798], ["C", 0.5, 0.3333, 0.3798], ["C", 0.6667, 0.6667, 0.3798], ["C", 0.8333, 0.0, 0.3798], ["C", 0.6667, 0.1667, 0.3798], ["C", 0.8333, 0.5, 0.3798], ["C", 0.0, 0.8333, 0.3798], ["C", 0.0, 0.3333, 0.3798], ["H", 0.1667, 0.6667, 0.3555], ["H", 0.3333, 0.0, 0.3555], ["H", 0.1667, 0.1667, 0.3555], ["H", 0.3333, 0.5, 0.3555], ["H", 0.5, 0.8333, 0.3555], ["H", 0.5, 0.3333, 0.3555], ["H", 0.6667, 0.6667, 0.3555], ["H", 0.8333, 0.0, 0.3555], ["H", 0.6667, 0.1667, 0.3555], ["H", 0.8333, 0.5, 0.3555], ["H", 0.0, 0.8333, 0.3555], ["H", 0.0, 0.3333, 0.3555], ["Si", 0.9999, 0.4925, 0.0006], ["Si", 0.1615, 0.826, 0.9973], ["Si", 0.9999, 1.0, 0.9985], ["Si", 0.1649, 0.3301, 0.0018], ["Si", 0.332, 0.6633, 0.0003], ["Si", 0.3314, 0.1667, 0.0007], ["Si", 0.498, 0.5009, 0.0017], ["Si", 0.6676, 0.8308, 0.9989], ["Si", 0.4986, 0.9949, 0.9985], ["Si", 0.6616, 0.3319, 0.9998], ["Si", 0.8331, 0.6605, 0.9984], ["Si", 0.8336, 0.1634, 0.9986], ["C", 0.1653, 0.6642, 0.0135], ["C", 0.3305, 0.9954, 0.0119], ["C", 0.1648, 0.1632, 0.0147], ["C", 0.331, 0.4989, 0.0153], ["C", 0.4996, 0.8304, 0.0137], ["C", 0.4979, 0.3324, 0.0151], ["C", 0.6692, 0.6659, 0.0136], ["C", 0.8329, 0.9976, 0.0134], ["C", 0.6649, 0.1642, 0.0124], ["C", 0.8325, 0.4952, 0.0137], ["C", 0.9989, 0.8312, 0.0123], ["C", 0.9971, 0.3279, 0.015], ["Si", 0.1665, 0.6666, 0.0569], ["Si", 0.3323, 0.9985, 0.0563], ["Si", 0.166, 0.1657, 0.0574], ["Si", 0.3328, 0.5001, 0.0577], ["Si", 0.5, 0.8328, 0.0569], ["Si", 0.4996, 0.3331, 0.0576], ["Si", 0.6679, 0.6671, 0.0569], ["Si", 0.8334, 0.9995, 0.0567], ["Si", 0.6665, 0.1662, 0.0565], ["Si", 0.8329, 0.4989, 0.0569], ["Si", 0.9998, 0.833, 0.0563], ["Si", 0.9989, 0.332, 0.0575], ["C", 0.1667, 0.5, 0.0715], ["C", 0.3333, 0.8333, 0.0715], ["C", 0.1667, 1.0, 0.0715], ["C", 0.3333, 0.3333, 0.0715], ["C", 0.5, 0.6667, 0.0715], ["C", 0.5, 0.1667, 0.0715], ["C", 0.6667, 0.5, 0.0715], ["C", 0.8333, 0.8333, 0.0715], ["C", 0.6667, 1.0, 0.0715], ["C", 0.8333, 0.3333, 0.0715], ["C", 0.0, 0.6667, 0.0715], ["C", 0.0, 0.1667, 0.0715], ["Si", 0.1667, 0.5, 0.1145], ["Si", 0.3333, 0.8333, 0.1145], ["Si", 0.1667, 1.0, 0.1145], ["Si", 0.3333, 0.3333, 0.1145], ["Si", 0.5, 0.6667, 0.1145], ["Si", 0.5, 0.1667, 0.1145], ["Si", 0.6667, 0.5, 0.1145], ["Si", 0.8333, 0.8333, 0.1145], ["Si", 0.6667, 1.0, 0.1145], ["Si", 0.8333, 0.3333, 0.1145], ["Si", 0.0, 0.6667, 0.1145], ["Si", 0.0, 0.1667, 0.1145], ["C", 0.1667, 0.6667, 0.1289], ["C", 0.3333, 0.0, 0.1289], ["C", 0.1667, 0.1667, 0.1289], ["C", 0.3333, 0.5, 0.1289], ["C", 0.5, 0.8333, 0.1289], ["C", 0.5, 0.3333, 0.1289], ["C", 0.6667, 0.6667, 0.1289], ["C", 0.8333, 0.0, 0.1289], ["C", 0.6667, 0.1667, 0.1289], ["C", 0.8333, 0.5, 0.1289], ["C", 0.0, 0.8333, 0.1289], ["C", 0.0, 0.3333, 0.1289], ["Si", 0.1667, 0.6667, 0.1718], ["Si", 0.3333, 0.0, 0.1718], ["Si", 0.1667, 0.1667, 0.1718], ["Si", 0.3333, 0.5, 0.1718], ["Si", 0.5, 0.8333, 0.1718], ["Si", 0.5, 0.3333, 0.1718], ["Si", 0.6667, 0.6667, 0.1718], ["Si", 0.8333, 0.0, 0.1718], ["Si", 0.6667, 0.1667, 0.1718], ["Si", 0.8333, 0.5, 0.1718], ["Si", 0.0, 0.8333, 0.1718], ["Si", 0.0, 0.3333, 0.1718], ["C", 1.0, 0.5, 0.186], ["C", 0.1667, 0.8333, 0.186], ["C", 0.0, 0.0, 0.186], ["C", 0.1667, 0.3333, 0.186], ["C", 0.3333, 0.6667, 0.186], ["C", 0.3333, 0.1667, 0.186], ["C", 0.5, 0.5, 0.186], ["C", 0.6667, 0.8333, 0.186], ["C", 0.5, 1.0, 0.186], ["C", 0.6667, 0.3333, 0.186], ["C", 0.8333, 0.6667, 0.186], ["C", 0.8333, 0.1667, 0.186], ["Si", 1.0, 0.5, 0.229], ["Si", 0.1667, 0.8333, 0.229], ["Si", 0.0, 0.0, 0.229], ["Si", 0.1667, 0.3333, 0.229], ["Si", 0.3333, 0.6667, 0.229], ["Si", 0.3333, 0.1667, 0.229], ["Si", 0.5, 0.5, 0.229], ["Si", 0.6667, 0.8333, 0.229], ["Si", 0.5, 1.0, 0.229], ["Si", 0.6667, 0.3333, 0.229], ["Si", 0.8333, 0.6667, 0.229], ["Si", 0.8333, 0.1667, 0.229], ["C", 0.1667, 0.6667, 0.2434], ["C", 0.3333, 0.0, 0.2434], ["C", 0.1667, 0.1667, 0.2434], ["C", 0.3333, 0.5, 0.2434], ["C", 0.5, 0.8333, 0.2434], ["C", 0.5, 0.3333, 0.2434], ["C", 0.6667, 0.6667, 0.2434], ["C", 0.8333, 0.0, 0.2434], ["C", 0.6667, 0.1667, 0.2434], ["C", 0.8333, 0.5, 0.2434], ["C", 0.0, 0.8333, 0.2434], ["C", 0.0, 0.3333, 0.2434], ["H", 0.1667, 0.6667, 0.2677], ["H", 0.3333, 0.0, 0.2677], ["H", 0.1667, 0.1667, 0.2677], ["H", 0.3333, 0.5, 0.2677], ["H", 0.5, 0.8333, 0.2677], ["H", 0.5, 0.3333, 0.2677], ["H", 0.6667, 0.6667, 0.2677], ["H", 0.8333, 0.0, 0.2677], ["H", 0.6667, 0.1667, 0.2677], ["H", 0.8333, 0.5, 0.2677], ["H", 0.0, 0.8333, 0.2677], ["H", 0.0, 0.3333, 0.2677], ["O", 0.4548, 0.906, 0.8976], ["O", 0.4197, 0.8344, 0.7192], ["Hf", 0.3585, 0.1414, 0.7622], ["O", 0.8433, 0.1734, 0.8534], ["Hf", 0.96, 0.8589, 0.7682], ["O", 0.1231, 0.4902, 0.8426], ["O", 0.6411, 0.3322, 0.9623], ["O", 0.1533, 0.8366, 0.6615], ["O", 0.6901, 0.9257, 0.7175], ["O", 0.026, 0.2812, 0.9087], ["Hf", 0.0298, 0.5548, 0.8078], ["Hf", 0.7012, 0.5743, 0.8056], ["O", 0.4409, 0.0153, 0.7736], ["O", 0.7173, 0.9996, 0.9096], ["Hf", 0.0122, 0.8628, 0.8612], ["O", 0.8217, 0.5248, 0.7133], ["O", 0.0316, 0.2454, 0.804], ["Hf", 0.0521, 0.256, 0.758], ["O", 0.5111, 0.5219, 0.6594], ["Hf", 0.2834, 0.9177, 0.8135], ["O", 0.0075, 0.0125, 0.9608], ["O", 0.995, 0.962, 0.8252], ["Ca", 0.2626, 0.4098, 0.8155], ["O", 0.174, 0.9768, 0.7782], ["O", 0.98, 0.8282, 0.7246], ["O", 0.3556, 0.1668, 0.6592], ["Hf", 0.2126, 0.4727, 0.9321], ["O", 0.5933, 0.4317, 0.8435], ["O", 0.6986, 0.8964, 0.8433], ["Hf", 0.7808, 0.3732, 0.7438], ["O", 0.9378, 0.0359, 0.7684], ["Ca", 0.6568, 0.2268, 0.8117], ["Hf", 0.4087, 0.1948, 0.8597], ["O", 0.1194, 0.6382, 0.7185], ["Hf", 0.5531, 0.7691, 0.811], ["O", 0.0072, 0.9887, 0.8973], ["O", 0.1454, 0.8066, 0.9586], ["O", 0.95, 0.6995, 0.8954], ["Hf", 0.4809, 0.3528, 0.9378], ["O", 0.1595, 0.4838, 0.7751], ["Hf", 0.5078, 0.8245, 0.9344], ["O", 0.3501, 0.6702, 0.6617], ["Hf", 0.6213, 0.0036, 0.8674], ["O", 0.2417, 0.9892, 0.8602], ["O", 0.9993, 0.527, 0.6617], ["Hf", 0.5015, 0.7334, 0.6943], ["O", 0.4445, 0.8853, 0.8323], ["O", 0.5042, 0.0111, 0.6615], ["O", 0.6033, 0.3906, 0.771], ["Ca", 0.0919, 0.4286, 0.6917], ["O", 0.3339, 0.1783, 0.9634], ["O", 0.4074, 0.6402, 0.9062], ["O", 0.3175, 0.3219, 0.8573], ["Hf", 0.7699, 0.5218, 0.8744], ["Hf", 0.9233, 0.0795, 0.9268], ["Ca", 0.2809, 0.7106, 0.8692], ["O", 0.0149, 0.1607, 0.714], ["O", 0.6968, 0.0327, 0.7904], ["Hf", 0.9852, 0.6223, 0.9351], ["O", 0.4916, 0.5045, 0.965], ["O", 0.8367, 0.1697, 0.6616], ["O", 0.1063, 0.7474, 0.8369], ["Hf", 0.6545, 0.5126, 0.6868], ["O", 0.1771, 0.3263, 0.6609], ["O", 0.1622, 0.3325, 0.9652], ["Hf", 0.5838, 0.9739, 0.7502], ["O", 0.4697, 0.7748, 0.7712], ["Hf", 0.8746, 0.0492, 0.8148], ["O", 0.4324, 0.1925, 0.9062], ["Hf", 0.8506, 0.0277, 0.6873], ["O", 0.9903, 0.998, 0.661], ["O", 0.3417, 0.5487, 0.7238], ["O", 0.7435, 0.78, 0.7927], ["O", 0.5001, 0.5522, 0.7902], ["Ca", 0.1935, 0.1549, 0.6909], ["O", 0.6085, 0.5031, 0.903], ["O", 0.5029, 0.3497, 0.714], ["O", 0.8456, 0.6442, 0.9615], ["Ca", 0.2054, 0.013, 0.928], ["O", 0.1185, 0.565, 0.9057], ["Hf", 0.0128, 0.7048, 0.6926], ["O", 0.3347, 0.6621, 0.9618], ["O", 0.2722, 0.2884, 0.7576], ["O", 0.6284, 0.1729, 0.7278], ["O", 0.8674, 0.4553, 0.8436], ["O", 0.3234, 0.3798, 0.9147], ["Hf", 0.9645, 0.372, 0.8736], ["O", 0.6707, 0.8427, 0.6613], ["O", 0.591, 0.171, 0.8606], ["O", 0.6639, 0.8324, 0.9614], ["Hf", 0.4916, 0.1494, 0.6895], ["O", 0.4341, 0.6228, 0.8435], ["O", 0.3251, 0.0729, 0.7194], ["Hf", 0.4687, 0.4774, 0.7459], ["O", 0.8364, 0.1587, 0.9612], ["O", 0.8306, 0.4079, 0.904], ["Ca", 0.6708, 0.1872, 0.9309], ["O", 0.6117, 0.6351, 0.7165], ["O", 0.5001, 0.982, 0.9607], ["Hf", 0.2664, 0.6697, 0.7493], ["O", 0.1982, 0.7361, 0.7857], ["O", 0.0133, 0.4895, 0.9631], ["O", 0.8542, 0.3905, 0.7861], ["O", 0.9361, 0.3297, 0.7347], ["O", 0.648, 0.3341, 0.6622], ["O", 0.9011, 0.6546, 0.7868], ["Hf", 0.4486, 0.506, 0.8788], ["O", 0.8103, 0.6885, 0.846], ["O", 0.8321, 0.6643, 0.6612], ["O", 0.3986, 0.1507, 0.8135]]}, "definitions": "The barrier for holes is the channel's valence edge less the insulator's, and that for electrons is the insulator's conduction edge less the channel's. By our own rule, the glass's valence edge passes over one filled level for every 20 anions, which in oxides usually puts it 0.2 to 0.7 eV under the highest, and with nitrogen can put it further. Its conduction edge passes over up to as many empty levels that are spread over fewer than ten atoms.", "run_times": ["r²SCAN and HSE06 on the channel's crystal (8 atoms): 8 s on 16 vCPUs (Intel Xeon).", "melt, quench and vibrations of the glass with PET-MAD, 6 runs (98 atoms): 2,226 to 2,984 s each on 4 vCPUs (AMD EPYC).", "r²SCAN relaxation of the glass in the DFT code, 6 runs (98 atoms): 132 to 1,008 s each on 16 vCPUs (AMD EPYC, Intel Xeon).", "levels of the glass in the DFT code, once with HSE06 and twice with dielectric-dependent PBE0, 6 runs (98 atoms): 414 to 530 s each on 16 vCPUs (AMD EPYC).", "melt and quench of the insulator on the channel with PET-MAD, 10 runs (278 atoms): 1,299 to 1,849 s each on 16 vCPUs (AMD EPYC).", "r²SCAN relaxation of the stack in the DFT code, 10 runs (374 atoms): 225 to 592 s each on 16 vCPUs (AMD EPYC, Intel Xeon)."]}